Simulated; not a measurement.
{"formula": "Ba2Cd2O2SeS", "space_group": "P3m1", "property": "relaxed structure and formation energy", "method": {"name": "r²SCAN+rVV10", "program": "dft"}, "notes": ["A learned potential took the relaxation's first steps, and DFT finished it. No distortion of lower symmetry was looked for, except any that an order of spins or orbitals brings, so the crystal may be unstable against one.", "The hull is built from a list of measured and predicted phases of these elements, in the same method. Most of those were relaxed by a learned potential and then loosely by DFT, which in a few left the potential's cell as it was.", "A label such as Ba1 counts that element's sites, in the structure's order.", "Our list of phases has no other structure of this formula, so none was compared.", "The gap of an oxide of Zn, Cd, In or tetravalent Sn in r²SCAN+rVV10 is often half the real one."], "values": {"formation_energy_eV_per_atom": -1.904, "energy_above_hull_meV_per_atom": 2, "cohesive_energy_eV_per_atom": 4.23, "band_gap_eV": 2.05, "gap_is_direct": true, "least_direct_gap_eV": 2.05, "density_g_per_cm3": 5.5, "volume_Å3_per_atom": 24.23, "magnetic_order": "none", "dimensions_of_bonding": 3, "is_polar": true, "nearest_neighbours_Å": {"Cd–O": 2.12, "Ba–O": 2.55, "Cd–S": 2.6, "Cd–Se": 2.66}, "neighbours": {"Ba1": "3 O at 2.55 Å and 3 S at 3.41 Å [BaO₃S₃ octahedron, angles 77 to 113°]", "Ba2": "3 O at 2.56 Å and 3 Se at 3.48 Å [BaO₃Se₃ octahedron, angles 75 to 112°]", "Cd1": "1 O at 2.12 Å and 3 S at 2.60 Å [CdOS₃ tetrahedron]", "Cd2": "1 O at 2.12 Å and 3 Se at 2.66 Å [CdOSe₃ tetrahedron, angles 106 to 113°]", "O1 and O2": "1 Cd at 2.12 Å and 3 Ba at 2.55 to 2.56 Å", "Se": "3 Cd at 2.66 Å and 3 Ba at 3.48 Å", "S": "3 Cd at 2.60 Å and 3 Ba at 3.41 Å"}, "shortest_distances_of_other_pairs_Å": {"Ba–Cd": 3.75}, "lowest_mixture_of_other_formulas": [{"formula": "BaCdOS", "space_group": "P6_3mc", "share_of_atoms": 0.5, "formation_energy_eV_per_atom": -1.916, "structure_is_from": "OQMD"}, {"formula": "BaCdOSe", "space_group": "P6_3mc", "share_of_atoms": 0.5, "formation_energy_eV_per_atom": -1.895, "structure_is_from": "OQMD"}], "energy_above_that_mixture_meV_per_atom": 2}, "structure": {"cell": {"a": 4.248, "c": 12.401}, "sites": [["Ba", "1a", 0, 0, 0], ["Ba", "1b", "1/3", "2/3", 0.4889], ["Cd", "1c", "2/3", "1/3", 0.2603], ["Cd", "1c", "2/3", "1/3", 0.7715], ["O", "1c", "2/3", "1/3", 0.4311], ["O", "1c", "2/3", "1/3", 0.9425], ["Se", "1a", 0, 0, 0.6885], ["S", "1b", "1/3", "2/3", 0.1908]], "relaxed_in": "r²SCAN+rVV10", "before_relaxation": {"source": "a calculated one from the Open Quantum Materials Database", "space_group": "P3m1", "cell": {"a": 4.264, "c": 12.747}, "sites": [["Ba", "1a", 0, 0, 0], ["Ba", "1b", "1/3", "2/3", 0.4869], ["Cd", "1c", "2/3", "1/3", 0.2608], ["Cd", "1c", "2/3", "1/3", 0.7703], ["O", "1c", "2/3", "1/3", 0.4292], ["O", "1c", "2/3", "1/3", 0.9384], ["Se", "1a", 0, 0, 0.6843], ["S", "1b", "1/3", "2/3", 0.1898]]}}, "notes_on_the_results": {"notes": ["Through its 3 O and 3 S, Ba1 shares edges with 6 Ba and 3 Cd, and corners with 6 Cd. Through its 3 O and 3 Se, Ba2 shares edges with 6 Ba and 3 Cd, and corners with 6 Cd. Through its 1 O and 3 S, Cd1 shares edges with 3 Ba, and corners with 6 Ba and 6 Cd (Cd–S–Cd 110°). Through its 1 O and 3 Se, Cd2 shares edges with 3 Ba, and corners with 6 Ba and 6 Cd (Cd–Se–Cd 106°).", "The formation energy is relative to bcc Ba, hcp Cd, O₂ molecules, trigonal Se and orthorhombic S₈.", "No moments survive from a start with parallel spins.", "The band gap is direct, at Γ."], "on_the_method": {"known_error": "On compounds with a large volume per atom in our tests, it missed measured formation enthalpies by 0.06 eV per atom and volumes by 1.7% on average. Its competing phases and elements may have used any of our builds. Put on one zero, their energies agreed within 0.13 meV per atom in nine of ten, but about one magnetic run in fifty ended in another state."}}, "run_times": {"relaxation_and_ground_state": ["The learned potential PET-MAD, first guess at the structure, which DFT may not use (8 atoms): 16 s on 4 vCPUs (AMD EPYC).", "r²SCAN+rVV10 single point, 2 runs (8 atoms): 18 s (225 k-points) and 22 s (54 k-points, spin-polarised) on 4 vCPUs (Intel Xeon).", "r²SCAN+rVV10 relaxation (8 atoms, 54 k-points, 5 steps): 17 s on 4 vCPUs (Intel Xeon).", "r²SCAN+rVV10 single point with band energies, 2 runs (8 atoms, 54 k-points): 7 s (bands at 4 k-points) and 15 s (bands at 57 k-points) on 4 vCPUs (AMD EPYC).", "Together these used 6.3 vCPU-minutes."]}}